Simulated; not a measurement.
{"formula": "YIn3S6", "space_group": "P2_1/m", "property": "point defect", "of": {"defect": "interstitial S"}, "method": {"name": "r²SCAN supercell at one k-point, searched from several starting structures in PBEsol, corrected for its size, and set against HSE06's band edges", "program": "VASP 6.6.1, with our DFT code for the band edges and the permittivity, and pydefect 0.10.1 for the correction"}, "notes": ["Charges from +2 to −2 were calculated, in a supercell of 60 atoms whose images lie 10.8 Å apart. There, at one mean-value k-point, away from Γ, VASP relaxed 16 defect structures with PBEsol, and then, with r²SCAN, the best at each charge that the defect held. A relaxation stops, often at its first step in the second functional, once it is predicted to gain under 4 meV more in the first or 8 meV in the second, and that gain is counted. One that runs out of steps may have up to 50 meV left. The size correction (after Kumagai and Oba) uses a static permittivity of 17 to 22 by axis.", "Each charge's spin was chosen at a k-point that splits degenerate levels, and in PBEsol unless another came close there, so a higher one may be the true one. Only its likeliest places were calculated, so a lower one may have been missed. Only the nearest neighbours are listed, so longer bonds may be left out.", "The remaining notes are on the crystal's structure and ground state.", "The gap in r²SCAN is typically 20 to 30% too narrow, by our tests."], "caution": "Some of these results are doubtful; see the notes after them.", "values": {"host_band_gap_eV": 1.98, "stable_charges": [2, 0], "transition_levels": [{"charges": "+2/0", "above_valence_band_eV": 0.86, "below_conduction_band_eV": 1.12}], "formation_energy_with_fermi_level_at_valence_band_top_eV": {"+2": -0.28, "+1": 0.73, "0": 1.44, "-2": 5.57}, "formation_energy_with_fermi_level_in_mid_gap_eV": 1.44, "growth_for_these_energies": {"favours_the_defect": "most", "chemical_potentials_from_elements_at_0_K_eV": {"S": 0.0}, "in_equilibrium_with": ["the phases into which the crystal would decompose, in its place", "elemental S"]}, "opposite_growth": {"chemical_potentials_from_elements_at_0_K_eV": {"S": -1.03}, "in_equilibrium_with": ["the phases into which the crystal would decompose, in its place", "solid In₂S₃ from the Materials Project", "solid InS from the Materials Project"], "adds_to_formation_energy_eV": 1.03}, "capture_of_a_carrier": {"charge_before": 1, "captures": "hole", "zero_phonon_line_eV": 1.01, "relaxation_energy_eV": 0.89, "mean_phonon_energy_meV": null, "huang_rhys_factor": null, "classical_barrier_to_nonradiative_capture_eV": null, "emission_peak_if_radiative_eV": null, "emission_width_at_300_K_eV": null}}, "structure": {"cell": {"a": 10.85, "b": 3.852, "c": 11.221, "beta": 111.95}, "sites": [["Y", "2e", 0.2019, 0.25, 0.051], ["In", "2e", 0.334, 0.25, 0.4387], ["In", "2e", 0.5962, 0.25, 0.1692], ["In", "2e", 0.9824, 0.25, 0.7048], ["S", "2e", 0.1049, 0.25, 0.4515], ["S", "2e", 0.2396, 0.25, 0.7976], ["S", "2e", 0.5616, 0.25, 0.3961], ["S", "2e", 0.5895, 0.25, 0.9283], ["S", "2e", 0.7606, 0.25, 0.7449], ["S", "2e", 0.9631, 0.25, 0.101]], "relaxed_in": "r²SCAN", "starting_structure": "a calculated one from the Alexandria database"}, "ground_state": {"method": "r²SCAN", "program": "our DFT code", "energy_above_hull_meV_per_atom": 34, "magnetic_order": "none"}, "notes_on_the_results": {"notes": ["Aligned by the mean electrostatic potential, HSE06's valence-band top lies 0.37 eV below r²SCAN's, and its conduction-band bottom 0.04 eV above r²SCAN's, whose gap is 1.57 eV with the supercell's settings. Unless it is said below, a deep level stays put while those edges move, so its depth changes by that edge's shift.", "The level (+2/0) takes more than one electron at once (negative U), and there the charge +1 lies 0.15 eV higher. No negative state was found to be stable in the gap (though the crossing (0/−2) lies only 0.09 eV inside the conduction band).", "At a charge of 0, it has 1 S at 2.01 Å, and one S atom has moved 1.1 Å away from it. At a charge of +2, it has 2 S at 2.05 to 2.10 Å.", "At a charge of −2 it or the atoms near it can rearrange, but the best such structure that was found misses being stable by 0.17 eV where it comes nearest: it has 3 In at 2.44 to 2.58 Å, and one S atom has moved 1.0 Å away from it.", "These energies put the crystal 34 meV per atom above its competing phases of other formulas, so it is taken as level with them, which narrows the chemical potentials' range or fixes them.", "At a charge of +1 the defect can capture a hole from the valence-band top, which frees 1.01 eV. The atoms then rearrange, by 23.2 amu^½ Å in mass-weighted distance, and give 0.89 eV to phonons, so the emission peaks at 0.12 eV. Of that relaxation, 0.09 eV is the correction for the cell's size, mostly for the ions' polarisation beyond it. The motion and its forces are only those within the cell. An atom moves by 1.5 Å or more, so that distance is too long if a like site lies nearer. By the forces that set off that motion, the phonons' mean energy is 13 meV, and so the Huang–Rhys factor is 67. That makes the band 0.26 eV wide at half its height in the cold, and 0.51 eV at 300 K. The two states' parabolas cross 0.00 eV up, which is the classical barrier to capture without light. Any error in HSE06's gap passes into these energies. This capture is at the level (+2/+1), 1.01 eV above the valence-band top and 0.97 eV below the conduction-band bottom. That isn't among the levels above, since the state at a charge of +1 misses being stable by 0.15 eV where it comes nearest. In that state, with one unpaired electron and 57% of the atoms' spin on two S, it has 1 S at 1.99 Å, and one S atom has moved 1.1 Å away from it. One pair of parabolas doesn't describe so long a move, so the phonons' energy, the Huang–Rhys factor and the barrier can't be trusted. By these energies so much of what the capture frees goes to phonons that it would hardly give light, so its peak and width are only for information. In our tests in GaN, this method's emission peaks were 0.15 to 0.9 eV too low.", "With the Fermi level at the valence-band top, the formation energy is 4.51 eV at a charge of −1. By these runs that charge is never stable, and in a larger cell the defect may not keep it.", "With the Fermi level less than 0.14 eV above the valence-band top its energy is below zero, so it would form until it had pushed the Fermi level back."], "on_the_method": {"known_error": "This sort of defect wasn't checked systematically, but donors' levels deeper than 0.1 eV were 0.4 eV from measured ones on average, and anion vacancies' 0.6 eV; formation energies were 0.5 eV off for Schottky and Frenkel pairs, nearly all in halides, and a like calculation of neutral oxygen vacancies was 0.8 eV off."}}, "run_times": {"this_property": ["Our DFT code, r²SCAN single point (20 atoms, 24 k-points): 14 s on 4 vCPUs (Intel Xeon 6975P-C).", "Our DFT code, HSE06 single point with band energies (20 atoms, 30 k-points, bands at 3 k-points): 3.9 min on 16 vCPUs (AMD EPYC).", "Our DFT code, r²SCAN single point with band energies (20 atoms, 48 k-points, bands at 4 k-points): 21 s on 4 vCPUs (Intel Xeon).", "Our DFT code, r²SCAN DFPT Γ-point phonons, permittivity and Born charges with their ground state (20 atoms, 40 k-points, further k-points of its own for the field's response): 5.2 min on 4 vCPUs (AMD EPYC).", "pydefect, finite-size charge corrections, 17 runs: 2 s each on 4 vCPUs, summing to 34 s.", "Its runs, timed or not, include those on the perfect crystal, and any on an element, but not those behind its hull of competing phases."]}}